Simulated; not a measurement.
{"formula": "Ni14RuCu", "space_group": "Amm2", "property": "relaxed structure and formation energy", "method": {"name": "r²SCAN", "program": "dft", "known_error": "On magnetic metals in our tests, it missed measured formation enthalpies by 0.08 eV per atom and volumes by 2% on average. Its competing phases and elements may have used any of our builds. Put on one zero, their energies agreed within 0.13 meV per atom in nine of ten, but about one magnetic run in fifty ended in another state."}, "notes": ["A learned potential took the relaxation's first steps, and DFT finished it. No distortion of lower symmetry was looked for, except any that an order of spins or orbitals brings, so the crystal may be unstable against one.", "The hull is built from a list of measured and predicted phases of these elements, in the same method. Most of those were relaxed by a learned potential and then loosely by DFT, which in a few left the potential's cell as it was.", "In our tests the cohesive energies of 22 transition metals missed by 0.4 eV per atom on average, and a compound carries its elements' errors in proportion.", "The states at the Fermi level are averaged over about 0.1 eV.", "A label such as Ni1 counts that element's sites, in the structure's order.", "The formation energy is relative to ferromagnetic fcc Ni, hcp Ru and fcc Cu.", "Our list of phases has no other structure of this formula, so none was compared.", "The calculation leaves out spin–orbit coupling, which is strong on Ru, and can change or remove the moments, and with them the order and any gap.", "r²SCAN can give a metal moments that are too large, or that the real one lacks, and can choose the wrong order."], "structure": {"cell": {"a": 8.119, "b": 4.98, "c": 8.589}, "sites": [["Ni", "2a", 0, 0, -0.0003], ["Ni", "2a", 0, 0, 0.5], ["Ni", "4c", 0.248, 0, 0.1664], ["Ni", "4c", 0.2486, 0, 0.6667], ["Ni", "4d", 0, 0.25, 0.2489], ["Ni", "4e", 0.5, 0.2471, 0.083], ["Ni", "8f", 0.2465, 0.251, 0.4177], ["Ru", "2b", 0.5, 0, 0.3342], ["Cu", "2b", 0.5, 0, 0.8341]], "relaxed_in": "r²SCAN", "before_relaxation": {"source": "a calculated one from the Alexandria database", "space_group": "Amm2", "cell": {"a": 8.205, "b": 5.03, "c": 8.685}, "sites": [["Ni", "2a", 0, 0, 0], ["Ni", "2a", 0, 0, 0.5002], ["Ni", "4c", 0.2482, 0, 0.1664], ["Ni", "4c", 0.2476, 0, 0.6661], ["Ni", "4d", 0, 0.2498, 0.2497], ["Ni", "4e", 0.5, 0.2479, 0.0835], ["Ni", "8f", 0.2465, 0.25, 0.4174], ["Ru", "2b", 0.5, 0, 0.3342], ["Cu", "2b", 0.5, 0, 0.8344]]}}, "values": {"formation_energy_eV_per_atom": 0.063, "energy_above_hull_meV_per_atom": 63, "cohesive_energy_eV_per_atom": 4.65, "band_gap_eV": 0.0, "states_at_fermi_level_per_eV_per_atom": 1.15, "unenhanced_sommerfeld_coefficient_mJ_per_K2_per_mol_of_atoms": 2.7, "density_g_per_cm3": 9.43, "volume_Å3_per_atom": 10.85, "magnetic_order": "ferromagnetic", "kind_of_order_is_decided_in_this_method": true, "net_moment_μB_per_formula_unit": 11.41, "dimensions_of_bonding": 3, "is_polar": true, "nearest_neighbours_Å": {"Ni–Ni": 2.46, "Ni–Cu": 2.47, "Ni–Ru": 2.48}, "neighbours": {"Ni1, Ni2 and Ni5": "12 Ni at 2.46 to 2.49 Å [anticuboctahedron]", "Ni3": "11 Ni (5 at 2.47 and 6 at 2.49 Å) and 1 Ru at 2.50 Å [cuboctahedron]", "Ni4": "11 Ni at 2.47 to 2.50 Å and 1 Cu at 2.50 Å [cuboctahedron]", "Ni6": "8 Ni at 2.46 to 2.52 Å, 2 Cu at 2.47 and 2.50 Å and 2 Ru at 2.48 Å [anticuboctahedron]", "Ni7": "10 Ni at 2.46 to 2.50 Å, 1 Cu at 2.51 Å and 1 Ru at 2.51 Å [cuboctahedron]", "Ru": "10 Ni (4 at 2.48, 2 at 2.50 and 4 at 2.51 Å) and 2 Cu at 2.49 Å [anticuboctahedron]", "Cu": "10 Ni (2 at 2.47, 4 at 2.50 and 4 at 2.51 Å) and 2 Ru at 2.49 Å [anticuboctahedron]"}, "lowest_mixture_of_other_formulas": [{"formula": "Ni", "share_of_atoms": 0.875}, {"formula": "Cu", "share_of_atoms": 0.062}, {"formula": "Ru", "share_of_atoms": 0.062}], "energy_above_that_mixture_meV_per_atom": 63}, "run_times": {"relaxation_and_ground_state": ["The learned potential PET-OMat, first guess at the structure, which DFT may not use (16 atoms): 13 s on 4 vCPUs (AMD EPYC).", "r²SCAN single point, 2 runs (16 atoms): 45 s (48 k-points, spin-polarised) and 45 s (256 k-points, light settings) on 4 vCPUs (Intel Xeon).", "r²SCAN single point, 14 runs (16 atoms): from 30 s (256 k-points, spin-polarised, light settings) to 4.7 min (1,200 k-points, spin-polarised) on 16 vCPUs, summing to 16 min.", "r²SCAN relaxation, 3 runs (16 atoms, 5 steps): from 43 s (256 k-points) to 4.5 min (1,200 k-points, spin-polarised) on 16 vCPUs (Intel Xeon), summing to 7.0 min.", "r²SCAN single point with band energies (16 atoms, 1,200 k-points, bands at 219 k-points, spin-polarised): 3.5 min on 16 vCPUs (Intel Xeon).", "Together these used 7.3 vCPU-hours."]}}